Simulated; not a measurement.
{"formula": "YIr2Al4", "space_group": "Pnma", "property": "Bader charges", "method": {"name": "r²SCAN, with Bader's analysis of the density", "program": "our DFT code", "known_error": "In our tests on over 100 crystals, our DFT code's and VASP's mean charges of an element differed by 0.01 e in the median, and by about 0.3 e at most, in perchlorates, where our DFT code's match a calculation with all the electrons."}, "notes": ["Sites are numbered by element in the order of the structure's list, and are given only where an element's atoms differ by 0.05 e or more.", "A Bader charge is not an oxidation state: in a salt it's usually smaller, and in an alloy it also counts how the atoms share the space.", "Our own script averages the atoms' charges, and gives any maximum of the density on a bond between two like atoms of a non-metal or metalloid to those atoms.", "Electrons between the atoms, as in an electride, count as an atom's unless the density has a maximum there.", "The values leave out spin–orbit coupling."], "structure": {"cell": {"a": 17.116, "b": 4.254, "c": 6.573}, "sites": [["Y", "4c", 0.1407, 0.25, 0.0251], ["Ir", "4c", 0.2141, 0.25, 0.5421], ["Ir", "4c", 0.4627, 0.25, 0.7443], ["Al", "4c", 0.0691, 0.25, 0.4927], ["Al", "4c", 0.3022, 0.25, 0.24], ["Al", "4c", 0.3146, 0.25, 0.8367], ["Al", "4c", 0.4679, 0.25, 0.3529]], "relaxed_in": "r²SCAN", "starting_structure": "a calculated one from the Alexandria database"}, "values": {"mean_charges_e": {"Y": 1.64, "Ir": -4.06, "Al": 1.62}, "charges_of_unlike_sites_e": {"Ir1": -4.29, "Ir2": -3.84, "Al1": 1.86, "Al2": 1.44, "Al3": 1.83, "Al4": 1.35}, "mean_basin_volumes_Å3": {"Y": 14.8, "Ir": 35.4, "Al": 8.5}}, "ground_state": {"method": "r²SCAN", "program": "our DFT code", "energy_above_hull_meV_per_atom": 108, "magnetic_order": "none"}, "run_times": {"this_property": ["Our DFT code, r²SCAN single point with Bader charges (28 atoms, 192 k-points): 43 s on 16 vCPUs (Intel Xeon)."]}}